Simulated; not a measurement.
{"formula": "V12InAl3", "space_group": "Pmmm", "property": "electric field gradients and quadrupole couplings", "method": {"name": "r²SCAN", "program": "dft", "known_error": "In our tests on 74 crystals, none a known magnet or with a U, 83 quadrupole couplings lay typically 10% from the measured ones, but small ones can be far off, and in four salts with nearly degenerate d orbitals Fe's Mössbauer splittings were mostly 1.6 to 3 times too large."}, "notes": ["The gradients are for atoms at rest. Vzz is the tensor's principal value of largest size. A coupling is the size of eQVzz/h, for the isotope's tabulated quadrupole moment Q (Stone, IAEA, INDC(NDS)-0833, 2021). A site's number counts its element's sites in the structure's order.", "Spin–orbit coupling is left out, which can move the gradients at and beside In. In our tests it moved some heavy elements' by next to nothing, and Bi's in Bi₂Se₃ by over half.", "The remaining notes are on the crystal's structure and ground state.", "r²SCAN can give a metal moments that are too large, or that the real one lacks, and can choose the wrong order."], "caution": "Some of these results are doubtful; see the notes after them.", "values": {"sites": {"V1": {"Vzz_1e21_V_per_m2": -1.78, "asymmetry": 0.79, "isotope": "51V", "quadrupole_coupling_size_MHz": 2.24, "highest_NQR_line_MHz": 0.447}, "V2": {"Vzz_1e21_V_per_m2": -1.69, "asymmetry": 0.61, "isotope": "51V", "quadrupole_coupling_size_MHz": 2.13, "highest_NQR_line_MHz": 0.438}, "V3": {"Vzz_1e21_V_per_m2": -1.41, "asymmetry": 0.73, "isotope": "51V", "quadrupole_coupling_size_MHz": 1.77, "highest_NQR_line_MHz": 0.357}, "V4": {"Vzz_1e21_V_per_m2": 2.22, "asymmetry": 0.88, "isotope": "51V", "quadrupole_coupling_size_MHz": 2.8, "highest_NQR_line_MHz": 0.549}, "V5": {"Vzz_1e21_V_per_m2": -1.8, "asymmetry": 0.58, "isotope": "51V", "quadrupole_coupling_size_MHz": 2.27, "highest_NQR_line_MHz": 0.469}, "In": {"Vzz_1e21_V_per_m2": 2.08, "asymmetry": 0.37, "isotope": "115In", "quadrupole_coupling_size_MHz": 38.9, "highest_NQR_line_MHz": 6.41}, "Al1": {"Vzz_1e21_V_per_m2": 0.45, "asymmetry": 0.74, "Vzz_axis": "at 88° to its shortest bond (to V)", "isotope": "27Al", "quadrupole_coupling_size_MHz": 1.58, "highest_NQR_line_MHz": 0.436}, "Al2": {"Vzz_1e21_V_per_m2": 0.41, "asymmetry": 0.1, "Vzz_axis": "at 73° to its shortest bond (to V)", "isotope": "27Al", "quadrupole_coupling_size_MHz": 1.45, "highest_NQR_line_MHz": 0.436}}}, "structure": {"cell": {"a": 4.892, "b": 4.9, "c": 9.769}, "sites": [["V", "2i", 0.2409, 0, 0], ["V", "2j", 0.2545, 0, 0.5], ["V", "2r", 0, 0.5, 0.1311], ["V", "2r", 0, 0.5, 0.3762], ["V", "4v", 0.5, 0.2453, 0.2574], ["In", "1f", 0.5, 0.5, 0], ["Al", "1h", 0.5, 0.5, 0.5], ["Al", "2q", 0, 0, 0.2512]], "relaxed_in": "r²SCAN", "starting_structure": "a calculated one from the Alexandria database"}, "ground_state": {"method": "r²SCAN", "program": "dft", "energy_above_hull_meV_per_atom": 92, "magnetic_order": "antiferromagnetic"}, "notes_on_the_results": {"notes": ["By Löwdin's projections, Al1's p orbital along the axis of Vzz holds 0.95 electrons, and the two across it 0.95 each on average; Al2's p orbital along the axis of Vzz holds 0.94 electrons, and the two across it 0.95 each on average. These counts move charge from anions to cations, so they compare only between sites with like neighbours, and to about 0.03 electron. In our tests an imbalance of under 0.2 electron followed the gradient poorly.", "At V1, V2, V3, V4, V5 and In, a coarser mesh of k-points may change the gradient by up to a quarter, or by 0.04 × 10²¹ V/m² where it is small.", "The gradients are those of the magnetic state, whose order, uneven filling of the orbitals or slight distortion can give a site a gradient or an asymmetry that the structure's symmetry forbids. Where it makes a site's atoms differ, the largest is given. Vzz runs from −1.80 to −1.36 at V5. An NQR line leaves out the hyperfine field of that order, which would split it.", "Where the asymmetry is near 1, Vzz's sign and axis say little.", "The remaining notes are on the crystal's structure and ground state.", "In its magnetic order, a distortion strains the crystal by up to 1.0% and shifts atoms by up to 0.06 Å, which is averaged out in the structure that is given."]}, "run_times": {"this_property": ["r²SCAN single point with electric field gradients, 2 runs (16 atoms, spin-polarised): 3.7 min (384 k-points) and 9.3 min (800 k-points) on 16 vCPUs (AMD EPYC).", "r²SCAN single point (16 atoms, 384 k-points, spin-polarised): 4.3 min on 16 vCPUs (AMD EPYC).", "Together these used 4.6 vCPU-hours."]}}